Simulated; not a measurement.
{"property": "capture of carriers at a defect's level", "host": "polar orthorhombic HfO₂", "formula": "HfO2", "space_group": "Pca2_1", "defect": "an interstitial H", "symbol": "H_i", "level": "(+1/0)", "series": ["Capture at the levels of H_i in polar orthorhombic HfO₂", "Capture at the (+1/0) level of H_i in polar orthorhombic HfO₂, alone and with a neighbouring defect", "Capture at the (+1/0) level of interstitials in polar orthorhombic HfO₂", "Capture at the (+1/0) level of interstitial H, in several hosts"], "method": "Every value is calculated by DFT, and not measured, in our plane-wave PAW DFT code. Each is under its method's name: the screened hybrid HSE06; DD-r²SCAN, which is r²SCAN with a share of 1/ε∞ = 0.212 of unscreened exact exchange; the middle-range hybrid HISS; or plain r²SCAN, whose gap is too narrow. The cell has 144 sites, on r²SCAN's lattice, with one mean-value k-point and smooth cutoffs centred on 510 eV (HSE06 and HISS) and 540 eV (DD-r²SCAN and r²SCAN). Each charge's start came from a search of many sites, shapes and spins in r²SCAN and HSE06, on an earlier build. HSE06 relaxed those starts. To find two states that a downhill path joins, one charge's structure is then given the other charge and relaxed. Each method relaxed both states at those spins, and followed each along the line through the minima, with closed shells kept unpolarised. Lower electronic states were searched for at both minima's structures, and not at the other points. The points take a looser SCF tolerance than the default, which moved a test's energy by under 0.2 meV. Where the carrier leaves its orbital on the defect, the difference of the two curves is extended as a straight line. Levels have Kumagai and Oba's correction (Phys. Rev. B 89, 195205), and count from that method's own band edges. The ions beyond the cell are added, as a second vibration that a point charge displaces, to the relaxation energies, Huang–Rhys factors, light, barriers and cross-sections. Cross-sections follow Alkauskas, Yan and Van de Walle (Phys. Rev. B 90, 075202), on each method's anharmonic curves. All take HSE06's electron–phonon coupling with the bands within 26 meV of the edge, uncorrected for the cell's charge, and a point charge's Sommerfeld factor at HSE06's harmonic mean mass. That analysis is by our own code. There is no spin–orbit coupling, dispersion term, vibrational entropy or narrowing of the gap by vibrations.", "lab_check": {"result": "This kind missed most of the marks that were set before it was compared with measurements. Only its levels passed. The figures are HSE06's, mostly for Si, Ge and GaN, and no gate oxide or silicon nitride was checked.", "levels": "Passed in HSE06 and DD-r²SCAN, and missed in the other two. 55 of 57 were found, and missed by 0.13 eV on average (10% of the gap), and by up to 0.67. DD-r²SCAN's missed by 0.13, HISS's by 0.18 and r²SCAN's by 0.28. Differences within a host missed by 0.14 eV, which is 90% of their mean size, though those over 0.2 eV had the right sign in 93% of pairs. The only three in oxides (Ga₂O₃ and ZnO) were all about 0.4 eV too shallow (34 to 71% of their depth). HSE06's gaps of GaN and AlN are 8% too narrow, and the other hybrids' 5 to 16% too wide. Oxides' gaps may be further off.", "relaxation_energies": "Missed. 20 were too large by 0.17 eV on average (53% of the measured mean), as an offset and not a factor, and the other hybrids' were larger still. In GaN about 0.07 eV of that comes from how the measured ones are defined. Changes within a host were good to 28%, and those over 0.1 eV had the right sign in 96% of pairs. Ten phonon energies were 37% too low, largely as they leave out the ions beyond the cell.", "light": "Missed. All 16 energies were too low, by 0.45 eV on average (17%; DD-r²SCAN's missed by 12% and HISS's by 11%) and by up to 1.3 in ZnO, though changes over 0.2 eV within a host all had the right sign. Ten widths in GaN were within 11% on average, but their order was unreliable.", "cross_sections": "Missed badly. 30 of 44 got a value. The 16 that release under three times their relaxation energy were off by a median factor of 10, and by up to 10⁵. The other 14 were off by a median factor of about 6,000, and by up to 10¹⁰ or more, nearly all too low, as were all 7 at attractive centres.", "barriers": "Missed. The cross-sections' own had a value for only 11, which missed by 0.02 eV on average, or as much as their size. Of the 16 classical barriers on the curves, 8 were under 0.1 eV, and the rest were 0.12 to 2.3 eV. So a high barrier or a small cross-section here doesn't show that the real capture is slow."}, "known_error": "A random sample, of 69 levels of 25 defects, was repeated in HSE06 in a cell about twice as large, at one k-point. In gaps over 2 eV the levels moved by 0.3% of the gap on average, the relaxation energies by 1.5% of their mean and the barriers by 5% of theirs. In narrower gaps those were 1.3%, 7% and 27%, the last mostly in a few cases. Cross-sections typically moved under twofold, but at worst by over 10⁵ (in Ge). By the later, fuller set of those repeats, about one in nine distances between the minima, and one in seven Huang–Rhys factors, moved by 10% or more. Searching 26 crossings in all coordinates changed their barriers by about 20% of their mean, and lowered 5 by over 0.1 eV. In a small cell, VASP's HSE06 repeated 172 sums of the two relaxation energies to 0.3% of their mean in the wider gaps, and to 0.5% in the narrower. In one more it ended in another electronic state, and was 55% higher. A barrier that rests on an extended curve is rough. Searching 61 defects again, with three times the random moves, found a lower state at 7 of their 183 stable charges (4%).", "definitions": "Q is the mass-weighted distance along the straight line from the higher charge's minimum (x = 0) to the lower's (x = 1). A charge's relaxation energy is its energy at the other's structure above its own minimum. Its phonon energy is from the cell's curvature along Q about that minimum, and its Huang–Rhys factor counts the phonons in its relaxation. A barrier on the curves is the least classical energy at which the two states meet, with the carrier at its band's edge. Tunnelling or a crossing off the line can make a real activation energy far lower, and a repulsive centre's field adds to it. Marcus's is (released − λ)²/4λ, for the mean relaxation energy λ, where the two are within twofold. A capture is inverted if it releases more than the final charge's relaxation energy. Light's energies are vertical ones, between the level and that band's edge. They're given where they lie in the gap and both charges keep the carrier on the defect, and don't show that it glows. A width is at half height, for a Gaussian. It takes one vibration along the line for all those in the cell, and so is narrower than they would give wherever soft and stiff ones both take part. A cross-section is for direct capture by many phonons alone, into one final structure, and is the coefficient over √(3kT/m), with the density-of-states mass. It leaves out capture through excited or hydrogen-like states, other vibrations, Auger capture and light, so a real one can be far larger. The carrier is taken to be in its band, though many oxides trap holes by themselves. A host's atom between the sites, with an empty site beside it, has sometimes just swung aside by about 1 Å, with its bonds whole. A small v is a vacancy.", "band_gap_eV": {"HSE06": 6.09, "DD-r²SCAN": 6.88, "HISS": 6.97, "r²SCAN": 4.94}, "level_above_valence_band_eV": {"HSE06": 5.49, "DD-r²SCAN": 5.93, "HISS": 6.27, "r²SCAN": 4.6}, "distance_between_the_minima_u½Å": {"HSE06": 2.71, "DD-r²SCAN": 2.73, "HISS": 2.74, "r²SCAN": 2.66}, "longest_move_of_an_atom_Å": {"HSE06": 0.45, "DD-r²SCAN": 0.47, "HISS": 0.45, "r²SCAN": 0.49}, "part_of_each_relaxation_energy_from_ions_beyond_the_cell_eV": 0.29, "states": [{"charge": 1, "net_spin_μB": 0, "structure_in_HSE06": "One H lies between the sites, with 1 O at 0.97 Å.", "relaxation_energy_eV": {"HSE06": 1.6, "DD-r²SCAN": 1.72, "HISS": 1.72, "r²SCAN": 1.6}, "phonon_energy_meV": {"HSE06": 39, "DD-r²SCAN": 40, "HISS": 40, "r²SCAN": 39}, "Huang_Rhys_factor": {"HSE06": 37.0, "DD-r²SCAN": 40.0, "HISS": 39.0, "r²SCAN": 37.0}}, {"charge": 0, "net_spin_μB": 1, "structure_in_HSE06": "One H lies between the sites, with 1 O at 1.04 Å.", "relaxation_is_a_rough_one_from_an_extended_curve_in": "HSE06, DD-r²SCAN, HISS and r²SCAN", "relaxation_energy_eV": {"HSE06": 1.3, "DD-r²SCAN": 1.16, "HISS": 1.17, "r²SCAN": 1.34}, "phonon_energy_meV": {"HSE06": 38, "DD-r²SCAN": 40, "HISS": 40, "r²SCAN": 37}, "Huang_Rhys_factor": {"HSE06": 30.0, "DD-r²SCAN": 25.0, "HISS": 25.0, "r²SCAN": 31.0}}], "electron_capture": {"reaction": "H_i(+1) + e⁻ → H_i(0)", "centre": "attractive", "energy_released_eV": {"HSE06": 0.6, "DD-r²SCAN": 0.95, "HISS": 0.7, "r²SCAN": 0.34}, "barrier_rests_on_an_extended_curve_in": "HSE06, DD-r²SCAN, HISS and r²SCAN", "barrier_on_the_curves_eV": {"DD-r²SCAN": 0.01, "HISS": 0.07}, "Marcus's_barrier_eV": {"HSE06": 0.12, "DD-r²SCAN": 0.04, "HISS": 0.1, "r²SCAN": 0.22}, "absorbed_light_that_frees_the_carrier_eV": {"HSE06": 2.2, "DD-r²SCAN": 2.67, "HISS": 2.42, "r²SCAN": 1.94}, "doubts_on_the_cross_section": "An attractive centre often captures much faster through its hydrogen-like states. A value over 2.2e-14 cm² passes what s-wave scattering allows at 300 K, so it only shows that the capture is very fast.", "direct_multiphonon_cross_section_at_300_K_cm²": {"HSE06": 3.1e-15, "DD-r²SCAN": 1.1e-13, "HISS": 1.5e-14, "r²SCAN": 9.6e-17}, "its_range_among_the_hybrids_in_decades": 1.6, "in_HSE06": {"coupling_eV_per_u½Å": 0.027, "coupling_taken_at": "H_i(0)", "Sommerfeld_factor_at_300_K": 10.0, "coefficient_at_300_K_cm³_per_s": 2.6e-08, "cross_section_cm²": {"150 K": 1.8e-15, "450 K": 4.3e-15}, "its_activation_energy_near_300_K_eV": 0.02}}, "hole_capture": {"reaction": "H_i(0) + h⁺ → H_i(+1)", "centre": "neutral", "energy_released_eV": {"HSE06": 5.49, "DD-r²SCAN": 5.93, "HISS": 6.27, "r²SCAN": 4.6}, "barrier_rests_on_an_extended_curve_in": "HSE06, DD-r²SCAN and r²SCAN", "barrier_on_the_curves_eV": {"HISS": "over 2.5"}, "Marcus's_barrier_eV": {"HSE06": "over 2.5", "DD-r²SCAN": "over 2.5", "HISS": "over 2.5", "r²SCAN": 1.67}, "emitted_light_eV": {"HSE06": 3.89, "DD-r²SCAN": 4.21, "HISS": 4.55, "r²SCAN": 3.0}, "its_width_at_0_K_eV": {"HSE06": 0.69, "DD-r²SCAN": 0.72, "HISS": 0.71, "r²SCAN": 0.71}, "doubts_on_the_cross_section": "In HSE06 the capture releases over three times its relaxation energy, where one vibration gives far too little, and other routes usually take over.", "direct_multiphonon_cross_section_at_300_K_cm²": {"HSE06": "under 1e-24", "DD-r²SCAN": "under 1e-24", "HISS": "under 1e-24", "r²SCAN": "under 1e-24"}, "in_HSE06": {"coupling_eV_per_u½Å": 0.0098, "coupling_taken_at": "H_i(0)", "Sommerfeld_factor_at_300_K": 1.0}}, "agreement_between_methods": {"the_level_lies": {"in the gap's upper half": "HSE06, DD-r²SCAN, HISS and r²SCAN"}, "the_lower_barrier_on_the_curves_is": {"the electron's": "HSE06, DD-r²SCAN, HISS and r²SCAN"}, "the_electron's_capture_is": {"not inverted": "HSE06, DD-r²SCAN, HISS and r²SCAN"}, "the_hole's_capture_is": {"inverted": "HSE06, DD-r²SCAN, HISS and r²SCAN"}, "range_of_λ_among_the_hybrids_as_percent_of_its_mean": 1}, "atoms_in_HSE06": {"orbital_that_takes_the_carrier": "By Löwdin's projections at x = 0.5 and one k-point, which can make like atoms differ, it has 31% on Hf5 (mostly d), 13% on Hf3 (mostly d), 11% on Hf4 (mostly d) and 5% on O1 (mostly p), and 6% on the half of the atoms that is furthest from the defect.", "bonds_and_near_distances_that_change_most_Å_from_+1_to_0": ["Hf3–H1 2.710 → 2.295", "Hf5–H1 2.901 → 2.542", "Hf1–H1 2.404 → 2.611", "O7–Hf6 2.272 → 2.108", "Hf1–O1 2.307 → 2.211", "Hf5–O8 2.117 → 2.195"], "columns": "atom | place at x = 0, in Å from the defect's middle | move to x = 1, in Å | moments at x = 0 and 1, in μB | Bader charges likewise", "nearest_atoms": ["H1 | 0.00 0.00 0.00 | -0.37 0.01 0.26 | 0.00 0.10 | 0.58 0.31", "O1 | -0.73 0.55 -0.32 | -0.03 0.11 -0.14 | 0.00 0.12 | -1.33 -1.32", "O2 | 1.06 -1.35 -0.95 | 0.04 0.00 -0.02 | 0.00 0.01 | -1.41 -1.41", "O3 | 1.78 1.30 -0.38 | 0.03 0.02 -0.01 | 0.00 0.00 | -1.39 -1.39", "Hf1 | -0.28 -0.47 -2.34 | 0.01 0.03 0.03 | 0.00 0.02 | 2.77 2.77", "O4 | 1.27 -1.37 1.56 | 0.04 -0.07 0.02 | 0.00 0.03 | -1.40 -1.41", "Hf2 | 0.11 2.43 0.35 | 0.01 -0.01 -0.02 | 0.00 0.02 | 2.78 2.77", "O5 | -1.54 -1.72 -0.97 | 0.01 0.01 0.01 | 0.00 0.01 | -1.40 -1.41", "O6 | 0.58 1.30 2.12 | 0.01 0.01 -0.02 | 0.00 0.01 | -1.39 -1.39", "O7 | -1.34 -1.76 1.56 | -0.11 -0.19 0.07 | 0.00 0.06 | -1.40 -1.42", "Hf3 | -2.65 -0.46 0.34 | 0.03 0.00 0.03 | 0.00 0.12 | 2.78 2.71", "Hf4 | 0.05 -2.78 0.32 | -0.01 0.07 0.01 | 0.00 0.09 | 2.78 2.73", "Hf5 | -0.30 -0.40 2.86 | -0.01 -0.05 -0.10 | 0.00 0.25 | 2.78 2.61", "O8 | -0.83 0.59 4.66 | -0.01 0.01 -0.04 | 0.00 0.00 | -1.38 -1.38", "Hf6 | -2.91 -2.77 2.86 | -0.02 -0.02 0.01 | 0.00 0.02 | 2.79 2.77"]}, "curves_in_HSE06": {"columns": "x | Q in u½Å | the cell's energy in eV above its own minimum, of H_i(+1) | of H_i(0). Brackets mark a point that the curve leaves out, as one charge's electrons are changing their state there or before it, and a dash one that wasn't obtained.", "points": ["-1.25 | -3.39 | 2.568 | –", "-0.93 | -2.51 | 1.398 | –", "-0.63 | -1.71 | 0.624 | (1.105)", "-0.34 | -0.92 | 0.167 | (0.663)", "0.00 | 0.00 | 0.000 | (0.500)", "0.25 | 0.68 | 0.077 | (0.474)", "0.50 | 1.36 | 0.304 | 0.262", "0.75 | 2.03 | 0.701 | 0.076", "1.00 | 2.71 | 1.306 | 0.000", "1.35 | 3.67 | 2.557 | 0.175", "1.65 | 4.47 | 3.925 | 0.608", "1.97 | 5.35 | 5.693 | 1.405", "2.31 | 6.27 | (7.706) | 2.611"]}, "host_crystal": {"primitive_cell_Å": ["0.0000 5.0301 0.0000", "0.0000 0.0000 5.0588", "5.2461 0.0000 0.0000"], "supercell_matrix": [[-2, 1, -1], [1, -2, -1], [-1, -2, 1]], "nearest_image_Å": 12.4, "means_over_directions_in_r²SCAN": {"optical_permittivity": 4.71, "static_permittivity": 21.6, "mean_longitudinal_optical_phonon_meV": 81}, "masses_of_one_band_and_valley_in_HSE06": {"electron": {"density_of_states": 1.9, "harmonic_mean": 1.8}, "hole": {"density_of_states": 3.5, "harmonic_mean": 1.9}}}, "notes_on_the_results": {"notes_with_values_in_HSE06_unless_they_name_another_method": ["H_i(0) is never the lowest charge (a negative U), by at least 1.43 eV: +1 and -1 are equal at 4.06 eV from the valence band's edge."]}, "run_times": ["HSE06 relaxation and search for lower electronic states in our DFT code, 3 runs (145 atoms): 32 to 41 s each on one H200.", "HSE06 in our DFT code: both charges' relaxations, the points of both curves, and the searches for lower electronic states (145 atoms): 215 s on one H200.", "HSE06 relaxation of the perfect supercell, and band edges in the primitive cell, in our DFT code (144 atoms): 20 s on one H200.", "HSE06 electron–phonon couplings with the band edges in our DFT code (145 atoms): 122 s on one H200.", "DD-r²SCAN in our DFT code: both charges' relaxations, the points of both curves, and the searches for lower electronic states (145 atoms): 277 s on one H200.", "DD-r²SCAN relaxation of the perfect supercell, and band edges in the primitive cell, in our DFT code (144 atoms): 23 s on one H200.", "HISS in our DFT code: both charges' relaxations, the points of both curves, and the searches for lower electronic states (145 atoms): 312 s on one H200.", "HISS relaxation of the perfect supercell, and band edges in the primitive cell, in our DFT code (144 atoms): 46 s on one H200.", "r²SCAN in our DFT code: both charges' relaxations, the points of both curves, and the searches for lower electronic states (145 atoms): 1,120 s on 32 vCPUs (AMD EPYC).", "r²SCAN relaxation of the perfect supercell, and band edges in the primitive cell, in our DFT code (144 atoms): 34 s on 32 vCPUs (AMD EPYC)."]}